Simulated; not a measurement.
{"formula": "Na3Y3NpTe8", "space_group": "R-3m", "property": "Mössbauer parameters", "of": {"nucleus": "237Np"}, "method": {"name": "r²SCAN+rVV10", "program": "dft", "known_error": "In our tests its isomer shifts missed 6 measured ones by 6 mm/s on average, of a range of 92."}, "notes": ["The parameters are for atoms at rest. They are calculated with harder PAW data than usual. Velocities are for the γ ray of 59.54 keV. The coupling is eQVzz, for the ground level's tabulated quadrupole moment Q of +3886 mb (Stone, IAEA, INDC(NDS)-0833, 2021).", "The isomer shift is against NpAl₂, from the density at the nucleus by a straight line that is fitted to the measured shifts of 6 sites. So few sites, of which only one is in a metal, make the known error itself unsure. The one of Np(VI) was missed by 16 mm/s when it was left out of the fit. We haven't compared this nucleus's calculated couplings with measured ones.", "Spin–orbit coupling is left out, which can move the gradients at and beside Np and Te. In our tests it moved some heavy elements' by next to nothing, and Bi's in Bi₂Se₃ by over half.", "The gradients are those of the magnetic state, whose order, uneven filling of the orbitals or slight distortion can give a site a gradient or an asymmetry that the structure's symmetry forbids.", "The remaining notes are on the crystal's structure and ground state.", "A partly filled 5f shell has several states in r²SCAN, and a calculation can end in one that is up to 0.1 eV per atom above the lowest, with another gap and another ranking of the magnetic orders.", "The ground state's moments on neptunium are the spins alone, without the orbital moments that spin–orbit coupling brings. The real moments on neptunium, and their order, may be quite different, or they may vanish.", "With moments on an open 5f shell, the gap in r²SCAN+rVV10 was typically one to two thirds of HSE06's in our tests, both without spin–orbit coupling, which may narrow them.", "With spin–orbit coupling a gap in r²SCAN+rVV10 is usually too narrow, so it needn't be nearer the real one than the gap without.", "r²SCAN+rVV10 can choose the wrong magnetic order, or give one to a crystal that really has none."], "caution": "The crystal's structure or ground state is in some doubt; see the notes after the results.", "structure": {"cell": {"a": 8.777, "c": 22.244}, "sites": [["Na", "9d", 0.5, 0, 0.5], ["Y", "9e", 0.5, 0, 0], ["Np", "3a", 0, 0, 0], ["Te", "6c", 0, 0, 0.2544], ["Te", "18h", 0.1667, 0.8333, 0.0783]], "relaxed_in": "r²SCAN+rVV10", "starting_structure": "a calculated one from the Alexandria database"}, "values": {"sites": {"Np": {"isomer_shift_mm_per_s": 8, "quadrupole_coupling_mm_per_s": null}}}, "ground_state": {"method": "r²SCAN+rVV10", "program": "dft", "energy_above_hull_meV_per_atom": 41, "magnetic_order": "ferromagnetic", "kind_of_order_is_decided_in_this_method": false}, "notes_on_the_results": {"notes": ["At Np the calculation gives a quadrupole coupling eQVzz of +5.72 mm/s, from Vzz = +2.93 along c and η = 0, with Vzz in 10²¹ V/m².", "No quadrupole coupling is given as a value, since the f shell may be partly filled, and this calculation can't be relied on for which of its orbitals are filled.", "No hyperfine field is given, since at Np it usually comes mostly from the 5f electrons' orbital moment, which needs spin–orbit coupling.", "The remaining notes are on the crystal's structure and ground state.", "The magnetic order is undecided, since the states that were compared may fill their orbitals differently."]}, "run_times": {"this_property": ["r²SCAN+rVV10 single point with electric field gradients (15 atoms, 108 k-points, spin-polarised, 800 eV cutoff): 91 s on 16 vCPUs (AMD EPYC)."]}}